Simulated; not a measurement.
{"formula": "KSrInAs2", "space_group": "C2/m", "property": "orbital make-up of the electronic states", "method": {"name": "r²SCAN+rVV10, with Löwdin's projections of the states", "program": "our DFT code", "known_error": "In our tests on 61 crystals, our DFT code and VASP agreed within 0.05 eV on a centre and 1 point on a share nine times in ten, but another choice of orbitals often changes a share by 10 to 60% of itself, and typically moves a centre by 0.1 eV, or by 0.3 for an early metal's d and 0.7 for a metal's p."}, "notes": ["Our DFT code projects the states on free atoms' orbitals, made orthogonal by Löwdin's method, and our own script averages over energy, so counts and shares are approximate.", "A shell's centre is the mean energy of the middle 80% of its filled states, over all its element's atoms, and its marks are the means around their 10% and 90% points. Its count includes its share of the bonds, so a formally empty shell has one too.", "Energies are from the valence-band top, and states are counted down to −17 eV. A shell may have gaps between its marks, so its centre is a mean and needn't be a level. Weight in a distant band can pull a mark far out, and the centre too.", "The shares of the highest filled and the lowest empty state are means over any states that are degenerate with them. Those within 0.3 eV can differ, since a flatter band nearby can outweigh that state.", "The rest of the states lies in shells that aren't named, such as most elements' outer s, or in no orbital, as between the atoms. At the lowest empty state it is so large that the named shells are a poor description. Most metals' empty p shells aren't projected on, so their neighbours' counts and shares take in part of that weight.", "The empty d shell of Sr is projected on for the shares, and not for the counts.", "The d shell of Sr is wide enough to take in part of the neighbours' states, so its weight in the filled states can be too high.", "These states are calculated without spin–orbit coupling, which would split In 5p."], "caution": "The crystal's structure or ground state is in some doubt; see the notes after the results.", "structure": {"cell": {"a": 16.532, "b": 4.446, "c": 9.748, "beta": 118.47}, "sites": [["K", "4i", 0.1044, 0, 0.4371], ["Sr", "4i", 0.2341, 0, 0.1603], ["In", "4i", 0.4446, 0, 0.1076], ["As", "4i", 0.1181, 0, 0.8011], ["As", "4i", 0.3754, 0, 0.7901]], "relaxed_in": "r²SCAN+rVV10", "starting_structure": "a calculated one from the Alexandria database"}, "values": {"filled_shells": {"K 3p": {"electrons_per_atom": 6.0, "centre_eV": -14.52, "lower_mark_eV": -14.6, "upper_mark_eV": -14.4}, "In 5s": {"electrons_per_atom": 1.1, "centre_eV": -5.7, "lower_mark_eV": -10.5, "upper_mark_eV": -4.2}, "In 5p": {"electrons_per_atom": 1.8, "centre_eV": null, "lower_mark_eV": null, "upper_mark_eV": -1.4}, "As 4s": {"electrons_per_atom": 1.7, "centre_eV": -9.95, "lower_mark_eV": -10.7, "upper_mark_eV": -7.0}, "As 4p": {"electrons_per_atom": 4.3, "centre_eV": -1.63, "lower_mark_eV": -4.0, "upper_mark_eV": -0.6}}, "shares_within_0.3_eV_of_the_valence_band_top_percent": {"As 4p": 86, "Sr 4d": 9, "In 5p": 1, "the rest": 3}, "shares_within_0.3_eV_of_the_conduction_band_bottom_percent": {"As 4p": 23, "As 4s": 20, "In 5s": 14, "Sr 4d": 5, "In 5p": 4, "the rest": 35}, "shares_of_the_highest_filled_state_percent": {"As 4p": 92, "Sr 4d": 6, "the rest": 2}, "shares_of_the_lowest_empty_state_percent": {"As 4s": 24, "As 4p": 15, "In 5s": 13, "In 5p": 4, "Sr 4d": 3, "the rest": 41}}, "ground_state": {"method": "r²SCAN+rVV10", "program": "our DFT code", "energy_above_hull_meV_per_atom": 47, "magnetic_order": "none"}, "notes_on_the_results": {"notes": ["Part of In 5p lies far down, among the s bands, which pull its lower mark down to −10.0 eV, and can pull its centre too, which comes out at −3.99 eV, so neither is given as a value.", "The highest energy at which K 3p holds most of the states is −14.39 eV, and the next band begins 3.35 eV above that.", "The remaining notes are on the crystal's structure and ground state.", "In r²SCAN+rVV10, a gap as narrow as this crystal's is often half the real one, or less."]}, "run_times": {"this_property": ["Our DFT code, r²SCAN+rVV10 single point with density of states, 2 runs (10 atoms, 7×7×7 k-mesh, 13×13×13 k-mesh for the density of states): 91 s to 2.0 min each on 16 vCPUs (Intel Xeon).", "Of these, the runs added for the analysis of the shells (methods run: r²SCAN+rVV10) used 33 vCPU-minutes.", "Of these, the runs added for the analysis of the band edges (methods run: r²SCAN+rVV10) used 24 vCPU-minutes.", "A calculation may also rest on runs that weren't added for it."]}}